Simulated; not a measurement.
{"title": "A matched pair for the selective deposition of ZrO₂: Zr(NMe₂)₄, with AcOH as the inhibitor, on Cu(111) and on ZrO₂", "precursor": "Zr(NMe₂)₄ [tetrakis(dimethylamido)zirconium]", "inhibitor": "AcOH [acetic acid]", "co-reactant": "H₂O [water]", "series": ["Selective deposition: Zr(NMe₂)₄ [tetrakis(dimethylamido)zirconium], after each inhibitor, on two surfaces. The first is bare Cu(111), and the second is hydroxylated monoclinic ZrO₂(-111), with 4.5 bridging OH per nm²"], "method": "Plane-wave PAW DFT, on periodic slabs. Learned potentials quenched any glass and proposed the poses and paths, and r²SCAN+rVV10 refined the lowest, so it gives the structures, bond lengths and charges. The other functionals' energies are single points on those structures, with hybrids only where the slab has a gap. A lower pose or path may exist, and only a few sorts of first reaction were searched. On a layer those were up to three sorts at what is left of the surface, and one attack on the inhibitor.", "known_errors": "Such calculations failed our test of whether they predict a measured selectivity. A kinetic rule, which we fixed beforehand, turned their energies into a call of growth on one surface, on the other, or with no selectivity. It was right for 22 of 50 published cases (44%), where always saying “no selectivity” is right for 25. Of the 25 selective cases it got 6 and had 3 backwards, and it called 9 of the other 25 selective. Where all the functionals agreed it was right for 19 of 38. On 24 further cases it got 11, as does that same guess. This tests the slabs, the energies and that rule together, and says nothing of any one energy's accuracy. The simpler comparisons of rates that are given here weren't tested themselves, and neither they nor the methods' agreement should be read as a forecast of whether or where a film grows. Each surface is one small, ideal patch, which is taken to stay as it is. A rate is that of the most reactive site that was found, however scarce, so a face with few such sites can seem as reactive as one with many. Steps, grain boundaries, dirt, later reactions, the precursor's decomposition in the gas and the growth of nuclei are left out, so a ratio of first steps' rates isn't a film's selectivity. This method's transition states missed our check against measurements: r²SCAN+rVV10 put 18 of 19, mostly of small molecules on silicon and metals, lower against the gas than experiments do, and was off by 0.38 eV on average (76% of their mean size, or 3.7 decades in a rate at 250 °C), and rev-vdW-DF2 by 0.30 eV (59%). A second check judged r²SCAN+rVV10's mean errors by pass marks that we fixed beforehand. Its measurements are mostly of small molecules, and its desorptions mostly of weakly bound ones, near 200 K. The 55 free-energy barriers to desorption from metals were 22% off, mostly too high, which passes, but is no better than guessing one value for all (rev-vdW-DF2 was 30% off, mostly too low, and misses). Without Au and Ag r²SCAN+rVV10's error is 32%, which would miss. The 31 on bare oxides and graphite were 18% off, which passes (rev-vdW-DF2 was 29% off, and misses). The 20 prefactors of desorption were 1.5 decades off, mostly too high, which only just passes, but is no better than guessing one value for all. The 16 free-energy barriers to a first reaction on metals were 26% off, mostly too low, which misses (rev-vdW-DF2 was 26% off, mostly too low, and misses). The 14 free-energy barriers to a layer's decomposition on metals were 51% off, mostly too high, which misses, and is no better than guessing one value for all (rev-vdW-DF2 was 50% off, and misses). The worst was four times too high, in a perfect layer that left its fragments no free site, and 3 more layers gave no value. The 10 chances that a precursor reacts at a collision were 4.2 decades off, too high in 8, which misses, and is no better than guessing one value for all (rev-vdW-DF2 was 4.0 decades off, too high in 8, and misses). About half of those references are our estimates from the dose that saturates a face, whereas the calculation is for its best site. The 12 chances that H₂ or CH₄ reacts at a collision with a metal were 1.6 decades off, too high in 12, which passes (rev-vdW-DF2 was 1.0 decades off, too high in 10, and passes). The 43 full layers' densities were 27% off, which misses. On metals the outcome was right for 42 of 43 molecules that react on heating, and 18 of 27 that leave whole, which misses. Another 5 of its slowest cases hadn't ended. No rate was checked for a precursor of Mo, Ru or Hf, on a native oxide, or for any precursor on a layer.", "definitions": "Energies are electronic ones, in eV, with no zero-point term. A binding energy, a top and a reaction energy count from the surface and the molecule apart, and are negative where they lie lower. A reaction's top is its highest saddle, or what stands in for one, and its products may lie higher still. Its barrier is that top above the whole molecule's bound state, as it's given. No barrier was searched between that state and the gas or a path's start, so the desorption barrier is taken as the binding's size. A reaction's values are those of the site where its path was followed, and its product may lie lower at another. A table of the fastest reaction's rates takes each method's own fastest at each temperature. But on a layer each reaction's way in from the gas was followed too, and gives the top where it's the harder step. A layer's loss counts from the intact layer, with any co-reactant apart. It's that of one of the better-held molecules, so a weaker one may go sooner, and the last ones later. A method that has no value for it is given r²SCAN+rVV10's in the fates. Those and the uptakes are a freshly dosed layer's, before any co-reactant. A star marks what is bound to the surface, and ·H a molecule or ligand that has taken up a hydrogen.", "rates": {"about": "Rates are by transition-state theory, from each named method's energies on r²SCAN+rVV10's structures, with a value for each temperature. The spread is the range of the methods' logarithms. rev-vdW-DF2 and optB88-vdW are close kin, so their agreement shows little. Gases are ideal, with their translation, rigid rotation, symmetry number and spin. Calculated vibrations are r²SCAN+rVV10's harmonic ones, of the whole molecule and of the surface's light atoms that it engages. A small imaginary one counts as real, and any under 50 cm⁻¹ is raised to that. Estimated vibrations come from a rule of ours, which turns a gas's rigid motions into soft vibrations and is fitted to calculated ones, so their prefactors are only typical ones. On 919 calculated states, most of them outside that fit, it misses the free energy's thermal part by 12% on average (about 13-fold in a rate at 280 °C), and by far more with bulky ligands, so it's shifted to match a like calculated state where there is one. For a bulky precursor that is bonded or reacting on an insulator's layer, that shift instead comes from fits of ours to how tightly its structure is held, made on about 4,000 calculated states. With each face left out in turn, they miss those states' thermal part by 5% on average (about threefold in a rate at 250 °C). They're less sure in the most crowded states, and at a top that is no saddle. On a conductor's layer the same fits are used, and are less sure, since they were made on insulators. They're corrected there by half of their mean miss on the clean face, for that precursor or else for others. Every site is taken to cover 0.2 nm², to match the calculated one, to ignore its neighbours and to trap each molecule that strikes it while it's empty. Desorption follows from that by detailed balance. “At once” marks a constant over kT/h, about 10¹³ s⁻¹, where this theory fails and no spread is given. A reaction's rate is how fast an unreacted site is converted for good, if that were its only reaction. A product can fall back until its by-product leaves, or until a further step uses it up, which is assumed to take a second. Only the time that a site spends unreacted is counted, so a rate can exceed that step's. A reaction with no barrier, whose product lies below the bound molecule, is taken straight from the gas, with no wait as that molecule, so its rate is an upper limit. A layer's group that leaves as a molecule counts as lost only once it's in the gas. An H atom that splits off an arriving molecule on a metal is assumed not to return. The rate includes the wait for a molecule, so it can't exceed the collisions, and methods that all reach that limit may still differ on the barrier. Tunnelling, other conformers and a weakly bound molecule's free gliding are left out, so the spread isn't the whole error. These are single steps on an ideal face, and not rates of growth.", "celsius": [150, 250, 350], "pressures_Pa": {"precursor": 10, "inhibitor": 100, "co-reactant": 100}}, "surfaces": {"Cu(111)": {"is": "bare Cu(111)", "work_function_eV": {"r²SCAN+rVV10": 4.93}}, "ZrO₂": {"is": "hydroxylated monoclinic ZrO₂(-111), with 4.5 bridging OH per nm²", "note": "Every OH bridges two Zr, whereas half of those on the like face of HfO₂ are terminal, so the two differ in their sites as well as their cation.", "slab's_band_edges_from_the_vacuum_eV": {"r²SCAN+rVV10": {"highest_filled": -6.52, "lowest_empty": -2.09}, "HSE06-D3(BJ)": {"highest_filled": -7.22, "lowest_empty": -1.67}}}}, "precursor_on_the_clean_surfaces": {"Cu(111)": {"cell": "0.88 nm², 64 atoms before the gas, 4×4 k-points and 510 eV", "doubts": ["Some of these results are doubtful; see the notes after them."], "whole_molecule": {"held_by": "2 bonds between its N and the face's Cu and 4 bonds between its Zr and the face's Cu", "shortest_distances_Å": {"its N to the face's Cu": 2.04, "its Zr to the face's Cu": 2.91}, "its_most_stretched_bond": "Zr–N, by 12%", "bader_charge_of_the_bound_molecule_e": 0.05, "binding_energy_eV": {"r²SCAN+rVV10": -2.07, "rev-vdW-DF2": -1.43, "optB88-vdW": -1.67, "spread": "0.64 eV (31%)"}, "vibrations": "calculated", "desorption": {"log10_prefactor_per_second_at_250_C": 22.5, "log10_rate_constant_per_second": {"r²SCAN+rVV10": [-1.3, 3.3, 6.3], "rev-vdW-DF2": [6.3, 9.4, 11.5], "optB88-vdW": [3.4, 7.1, 9.6], "spread": [7.6, 6.1, 5.2]}}}, "fastest_reaction_by_r²SCAN+rVV10_at_250_C": {"equation": "Zr(NMe₂)₄ → C₈H₂₃N₄Zr* + H*, by C–H scission", "doubts": ["Some of these results are doubtful; see the notes after them."], "sort": "scission of one of its C–H bonds", "lengths_at_its_top_Å": {"C–H, parting": 1.68}, "bader_charge_of_the_gas's_atoms_at_its_end_e": 0.09, "reaction_energy_eV": {"r²SCAN+rVV10": -1.49, "rev-vdW-DF2": -0.93, "optB88-vdW": -1.11, "spread": "0.56 eV (38%)"}, "vibrations": "calculated and estimated", "log10_prefactor_per_second_at_250_C": 14.3, "notes_on_the_results": {"doubts": ["By r²SCAN+rVV10 at 250 °C its H could return within a second, so its rate holds only if that H is carried off.", "On its path the molecule comes near its periodic image, so the values include that contact.", "Its reaction energy is that of a lower form of the product, to which no way was calculated."]}}, "other_reactions": [{"equation": "Zr(NMe₂)₄ → Zr(NMe₂)₃* + NMe₂*", "doubts": ["Some of these results are doubtful; see the notes after them."], "r²SCAN+rVV10": {"reaction_energy_eV": -1.8}, "notes_on_the_results": {"doubts": ["At 250 °C its product mostly falls back.", "On its path the molecule comes near its periodic image, so the values include that contact.", "Its reaction energy is that of a lower form of the product, to which no way was calculated."]}}], "notes_on_the_results": {"doubts": ["The bound molecule comes within 2.7 Å of its periodic image, so its energy includes that contact."]}}, "ZrO₂": {"cell": "1.33 nm², 126 atoms before the gas, 1×1 k-points and 540 eV", "doubts": ["Some of these results are doubtful; see the notes after them."], "whole_molecule": {"held_by": "2 bonds between its Zr and the face's O, 2 bonds between its N and the face's Zr and 1 hydrogen bond between its N and the face's H", "shortest_distances_Å": {"its Zr to the face's O": 2.18, "its N to the face's Zr": 2.41, "its N to the face's H": 1.94}, "its_most_stretched_bond": "Zr–N, by 14%", "bader_charge_of_the_bound_molecule_e": 0.07, "binding_energy_eV": {"r²SCAN+rVV10": -3.07, "rev-vdW-DF2": -2.44, "optB88-vdW": -2.83, "HSE06-D3(BJ)": -3.25, "ωB97M-V": -3.32, "spread": "0.88 eV (29%)"}, "vibrations": "calculated", "desorption": {"log10_prefactor_per_second_at_250_C": 25.5, "log10_rate_constant_per_second": {"r²SCAN+rVV10": [-9.2, -2.6, 1.9], "rev-vdW-DF2": [-1.7, 3.5, 7.0], "optB88-vdW": [-6.4, -0.2, 3.9], "HSE06-D3(BJ)": [-11.4, -4.3, 0.5], "ωB97M-V": [-12.2, -5.0, -0.1], "spread": [10.5, 8.5, 7.1]}}}, "fastest_reaction_by_r²SCAN+rVV10_at_250_C": {"equation": "O–H* + Zr(NMe₂)₄ → O–Zr(NMe₂)₃* + HNMe₂", "doubts": ["Its top is the highest structure on the lowest way through all that DFT's search calculated, and may be no true saddle.", "Some of these results are doubtful; see the notes after them."], "sort": "exchange of its NMe₂ with the face's O–H", "lengths_at_its_top_Å": {"O–H, parting": 1.18, "H–N, forming": 1.37, "Zr–O, forming": 2.15}, "reaction_energy_with_the_by_product_in_the_gas_eV": {"r²SCAN+rVV10": -3.21, "rev-vdW-DF2": -2.76, "optB88-vdW": -3.01, "HSE06-D3(BJ)": -3.55, "ωB97M-V": -3.41, "spread": "0.79 eV (25%)"}, "desorption_barrier_of_the_by_product_eV": {"r²SCAN+rVV10": 0.7, "rev-vdW-DF2": 0.63, "optB88-vdW": 0.76, "HSE06-D3(BJ)": 0.72, "ωB97M-V": 0.69, "spread": "0.13 eV (19%)"}, "vibrations": "calculated", "log10_prefactor_per_second_at_250_C": 13.0, "notes_on_the_results": {"doubts": ["An approximate top stands in for its transition state, so its rate is rough."]}}, "other_reactions": [{"equation": "Zr(NMe₂)₄ → Zr(NMe₂)₃* + NMe₂*, with further changes of bonds", "doubts": ["Some of these results are doubtful; see the notes after them."], "r²SCAN+rVV10": {"reaction_energy_eV": -4.16}, "notes_on_the_results": {"doubts": ["Another proposed path, which might be lower, came to nothing in DFT.", "Bonds other than its own changed too, and the energies include that.", "A path with a saddle 0.12 eV lower was passed over, for its poorer product or its other stages."]}}], "notes_on_the_results": {"doubts": ["The face has rearranged under the bound molecule, in that 1 of its Zr–O bonds parted. The binding includes that, and no barrier to it was searched for."]}}}, "inhibitor_on_the_clean_surfaces": {"Cu(111)": {"cell": "0.88 nm², 64 atoms before the gas, 4×4 k-points and 540 eV", "whole_molecule": {"held_by": "1 bond between its O and the face's Cu", "shortest_distances_Å": {"its O to the face's Cu": 2.08}, "bader_charge_of_the_bound_molecule_e": -0.03, "binding_energy_eV": {"r²SCAN+rVV10": -0.67, "rev-vdW-DF2": -0.47, "optB88-vdW": -0.52, "spread": "0.20 eV (30%)"}, "vibrations": "calculated", "desorption": {"log10_prefactor_per_second_at_250_C": 16.1, "log10_rate_constant_per_second": {"r²SCAN+rVV10": [9.0, 10.4, 11.3], "rev-vdW-DF2": [11.4, 12.3, 12.9], "optB88-vdW": [10.8, 11.8, 12.5], "spread": [2.4, 1.9, 1.6]}}}, "fastest_reaction_by_r²SCAN+rVV10_at_250_C": {"equation": "AcOH → OAc* + H*, by O–H scission", "doubts": ["Some of these results are doubtful; see the notes after them."], "sort": "scission of its O–H bond", "lengths_at_its_top_Å": {"O–H, parting": 1.51}, "bader_charge_of_the_gas's_atoms_at_its_end_e": -0.95, "reaction_energy_eV": {"r²SCAN+rVV10": -1.16, "rev-vdW-DF2": -0.72, "optB88-vdW": -0.79, "spread": "0.44 eV (38%)"}, "vibrations": "calculated", "log10_prefactor_per_second_at_250_C": 13.1, "notes_on_the_results": {"doubts": ["By r²SCAN+rVV10 at 250 °C its H could return within a second, so its rate holds only if that H is carried off."]}}, "other_reactions": [{"equation": "AcOH → C₂H₃O₂* + H*, by C–H scission", "r²SCAN+rVV10": {"reaction_energy_eV": -0.23}}]}, "ZrO₂": {"cell": "1.33 nm², 126 atoms before the gas, 1×1 k-points and 540 eV", "doubts": ["Some of these results are doubtful; see the notes after them."], "whole_molecule": {"held_by": "1 bond between its O and the face's Zr and 1 hydrogen bond between its H and the face's O", "shortest_distances_Å": {"its O to the face's Zr": 2.22, "its H to the face's O": 1.36}, "its_most_stretched_bond": "O–H, by 13%", "bader_charge_of_the_bound_molecule_e": -0.03, "binding_energy_eV": {"r²SCAN+rVV10": -1.53, "rev-vdW-DF2": -1.36, "optB88-vdW": -1.48, "HSE06-D3(BJ)": -1.56, "ωB97M-V": -1.49, "spread": "0.20 eV (13%)"}, "vibrations": "calculated", "desorption": {"log10_prefactor_per_second_at_250_C": 17.1, "log10_rate_constant_per_second": {"r²SCAN+rVV10": [-0.8, 2.6, 4.9], "rev-vdW-DF2": [1.2, 4.2, 6.3], "optB88-vdW": [-0.1, 3.2, 5.4], "HSE06-D3(BJ)": [-1.2, 2.3, 4.7], "ωB97M-V": [-0.3, 3.1, 5.3], "spread": [2.4, 1.9, 1.6]}}}, "fastest_reaction_by_r²SCAN+rVV10_at_250_C": {"equation": "OH* + AcOH → OAc* + H₂O", "doubts": ["Some of these results are doubtful; see the notes after them."], "sort": "condensation of its O–H with the face's O–H group", "reaction_energy_with_the_by_product_in_the_gas_eV": {"r²SCAN+rVV10": -1.11, "rev-vdW-DF2": -1.0, "optB88-vdW": -1.07, "HSE06-D3(BJ)": -1.2, "ωB97M-V": -1.16, "spread": "0.20 eV (18%)"}, "desorption_barrier_of_the_by_product_eV": {"r²SCAN+rVV10": 0.59, "rev-vdW-DF2": 0.48, "optB88-vdW": 0.52, "HSE06-D3(BJ)": 0.47, "ωB97M-V": 0.52, "spread": "0.12 eV (20%)"}, "vibrations": "calculated", "notes_on_the_results": {"doubts": ["No barrier was found on the path to its product, so its rate is an upper limit."]}}, "other_reactions": [{"equation": "AcOH → OAc* + H*, by O–H scission", "r²SCAN+rVV10": {"reaction_energy_eV": -1.54}, "notes_on_the_results": {"doubts": ["No barrier was found.", "At 250 °C its product mostly falls back."]}}], "notes_on_the_results": {"doubts": ["The face has rearranged under the bound molecule, in that 1 of its Zr–O bonds parted. The binding includes that, and no barrier to it was searched for."]}}}, "inhibitor_layers": {"Cu(111)": {"form": "a layer of C₂H₃O₂ from AcOH, held by O–Cu bonds (AcOH → C₂H₃O₂* + ½ H₂)", "molecules_in_the_cell": 10, "molecules_per_nm2": 6.7, "height_Å": 4.5, "bonds_to_the_face": {"O–Cu": {"for_each_molecule": 2.2, "mean_Å": 2.01}}, "share_of_the_face_hidden_from_above": 0.97, "widest_opening_from_above_Å": 0.6, "widest_opening_with_one_missing_Å": 2.1, "energy_of_adding_the_first_eV": {"r²SCAN+rVV10": -0.81, "rev-vdW-DF2": -0.52, "optB88-vdW": -0.62, "spread": "0.29 eV (36%)"}, "loss_by_heat": {"equation": "C₂H₃O₂* → C₂H₃O* + O*", "doubts": ["An acid's layer on a metal may also decompose by C–H scission, which wasn't searched, and so may go far sooner than this.", "Some of these results are doubtful; see the notes after them."], "reaction_energy_eV": {"r²SCAN+rVV10": 2.23, "rev-vdW-DF2": 2.28, "optB88-vdW": 2.32, "spread": "0.09 eV (4%)"}, "vibrations": "calculated and estimated", "log10_rate_of_crossing_its_top_per_molecule_per_second": {"r²SCAN+rVV10": [-14.0, -8.8, -5.3], "rev-vdW-DF2": [-14.0, -8.8, -5.3], "optB88-vdW": [-14.5, -9.2, -5.6], "spread": [0.5, 0.4, 0.3]}, "notes_on_the_results": {"doubts": ["By r²SCAN+rVV10 at 250 °C its product mostly falls back, so its rate of crossing is an upper limit on its decomposing by this path.", "In C₂H₃O₂* → C₂H₃O* + O* nothing was followed to the gas. Its products lie where the path ended, which may be far above their lowest places. So the molecule may decompose nearly as fast as it crosses that top.", "At the top of C₂H₃O₂* → CH₃* + CO₂ one of the face's Cu atoms is pulled 3.0 Å out of it. The top's energy includes that, so it isn't the reaction's on a flat face."]}}, "loss_by_H₂O": {"equation": "C₂H₃O₂* + H₂O → AcOH + OH*", "doubts": ["Some of these results are doubtful; see the notes after them."], "reaction_energy_with_the_by_product_in_the_gas_eV": {"r²SCAN+rVV10": 0.68, "rev-vdW-DF2": 0.58, "optB88-vdW": 0.72, "spread": "0.14 eV (21%)"}, "vibrations": "calculated", "log10_rate_per_molecule_per_second": {"r²SCAN+rVV10": [-0.4, 0.9, 1.3], "rev-vdW-DF2": [-1.0, -0.6, -0.3], "optB88-vdW": [-1.1, -0.4, -0.1], "spread": [0.7, 1.5, 1.6]}, "notes_on_the_results": {"doubts": ["This is of H₂O's binding. The face has rearranged under the bound molecule, in that 2 of its Cu–O bonds parted. The binding includes that, and no barrier to it was searched for."]}}}, "ZrO₂": {"form": "a layer of C₂H₃O₂ from AcOH, held by O–Zr bonds, in place of some of the face's OH (AcOH + OH* → C₂H₃O₂* + H₂O)", "molecules_in_the_cell": 6, "molecules_per_nm2": 4.5, "height_Å": 3.0, "bonds_to_the_face": {"O–Zr": {"for_each_molecule": 2.5, "mean_Å": 2.29}, "C–Zr": {"for_each_molecule": 0.2, "mean_Å": 2.72}}, "share_of_the_face_hidden_from_above": 0.72, "widest_opening_from_above_Å": 3.2, "widest_opening_with_one_missing_Å": 4.3, "energy_of_adding_the_first_eV": {"r²SCAN+rVV10": -1.11, "rev-vdW-DF2": -1.0, "optB88-vdW": -1.07, "HSE06-D3(BJ)": -1.19, "ωB97M-V": -1.16, "spread": "0.19 eV (17%)"}, "loss_by_H₂O": {"equation": "C₂H₃O₂* + H₂O → AcOH + OH*", "doubts": ["Some of these results are doubtful; see the notes after them."], "note": "In r²SCAN+rVV10 its top is crossed far faster than this, and the rate is set by the escape of what leaves.", "reaction_energy_with_the_by_product_adsorbed_eV": {"r²SCAN+rVV10": 0.06, "rev-vdW-DF2": 0.17, "optB88-vdW": 0.11, "HSE06-D3(BJ)": 0.15, "ωB97M-V": 0.13, "spread": "0.11 eV"}, "reaction_energy_with_the_by_product_in_the_gas_eV": {"r²SCAN+rVV10": 1.16, "rev-vdW-DF2": 1.02, "optB88-vdW": 1.14, "HSE06-D3(BJ)": 1.1, "ωB97M-V": 1.24, "spread": "0.22 eV (19%)"}, "vibrations": "calculated", "log10_rate_per_molecule_per_second": {"r²SCAN+rVV10": [-8.4, -3.5, -1.4], "rev-vdW-DF2": [-5.1, -2.0, -1.1], "optB88-vdW": [-7.3, -3.0, -1.2], "HSE06-D3(BJ)": [-6.5, -2.6, -1.2], "ωB97M-V": [-9.4, -4.2, -2.0], "spread": [4.3, 2.2, 0.9]}, "notes_on_the_results": {"doubts": ["A stretch of its way has no located saddle, and a higher one may lie there.", "Its saddle is very loose, or another motion's.", "The layer is crowded, in that its weakest molecule gains 0.8 eV less than a lone one in r²SCAN+rVV10. Any one molecule's loss can relieve that, so a fast loss may only thin the layer."]}}}}, "precursor_on_a_full_layer": {"Cu(111)": {"cell": "1.48 nm², with 178 atoms in the slab and its layer, 2×2 k-points and a cutoff of 540 eV", "not_searched": ["The products of an attack at the O that anchors the inhibitor, with a ligand going to the face's Cu didn't keep their bonds as DFT relaxed them."], "whole_molecule": {"held_by": "no bond or hydrogen bond, going by distances", "shortest_distances_Å": {"its H to an inhibitor's H": 2.24}, "height_of_its_Zr_above_the_undisturbed_layer's_highest_heavy_atom_Å": 3.7, "bader_charge_of_the_bound_molecule_e": 0.02, "binding_energy_eV": {"r²SCAN+rVV10": -0.59, "rev-vdW-DF2": -0.48, "optB88-vdW": -0.78, "spread": "0.30 eV (51%)"}, "vibrations": "estimated", "desorption": {"log10_rate_constant_per_second": {"r²SCAN+rVV10": ["at once", "at once", "at once"], "rev-vdW-DF2": ["at once", "at once", "at once"], "optB88-vdW": [11.0, 12.5, "at once"]}}}, "fastest_reaction_by_r²SCAN+rVV10_at_250_C": {"equation": "Zr(NMe₂)₄ → C₈H₂₃N₄Zr* + H*, by C–H scission", "doubts": ["Some of these results are doubtful; see the notes after them."], "sort": "scission of one of its C–H bonds", "lengths_at_its_top_Å": {"C–H, parting": 1.51}, "vibrations": "estimated", "log10_prefactor_per_second_at_250_C": 9.4, "notes_on_the_results": {"doubts": ["By r²SCAN+rVV10 at 250 °C its H could return within a second, so its rate holds only if that H is carried off.", "Its saddle wasn't followed down to the reactants and the products.", "The search moved inhibitors by up to 2.5 Å across the face, and the energies include that. No barrier to those moves was calculated, so the layer may block more than this shows."]}}, "other_reactions": [{"equation": "Zr(NMe₂)₄ → Zr(NMe₂)₃* + NMe₂*", "doubts": ["Some of these results are doubtful; see the notes after them."], "notes_on_the_results": {"doubts": ["At 250 °C its product mostly falls back.", "Its saddle wasn't followed down to the reactants and the products.", "The search moved inhibitors by up to 2.6 Å across the face, and the energies include that. No barrier to those moves was calculated, so the layer may block more than this shows.", "The search drew one of the face's own Cu atoms 2.2 Å up in the products, and the energies include that. No barrier to that was calculated."]}}]}}, "precursor_on_a_layer_with_one_molecule_missing": {"Cu(111)": {"cell": "1.48 nm², with 171 atoms in the slab and its layer, 2×2 k-points and a cutoff of 540 eV", "whole_molecule": {"held_by": "no bond or hydrogen bond, going by distances", "shortest_distances_Å": {"its H to the face's Cu": 2.8}, "height_of_its_Zr_above_the_undisturbed_layer's_highest_heavy_atom_Å": 2.4, "bader_charge_of_the_bound_molecule_e": 0.02, "binding_energy_eV": {"r²SCAN+rVV10": -0.91, "rev-vdW-DF2": -0.61, "optB88-vdW": -0.99, "spread": "0.38 eV (42%)"}, "vibrations": "estimated", "desorption": {"log10_prefactor_per_second_at_250_C": 19.0, "log10_rate_constant_per_second": {"r²SCAN+rVV10": [9.5, 11.3, 12.5], "rev-vdW-DF2": ["at once", "at once", "at once"], "optB88-vdW": [8.5, 10.5, 11.9]}}}, "fastest_reaction_by_r²SCAN+rVV10_at_250_C": {"equation": "Zr(NMe₂)₄ → C₈H₂₃N₄Zr* + H*, by C–H scission", "doubts": ["Some of these results are doubtful; see the notes after them."], "sort": "scission of one of its C–H bonds", "lengths_at_its_top_Å": {"C–H, parting": 1.67}, "vibrations": "estimated", "log10_prefactor_per_second_at_250_C": 10.8, "notes_on_the_results": {"doubts": ["By r²SCAN+rVV10 at 250 °C its H could return within a second, so its rate holds only if that H is carried off.", "Its saddle wasn't followed down to the reactants and the products.", "The search moved inhibitors by up to 2.9 Å across the face, and the energies include that. No barrier to those moves was calculated, so the layer may block more than this shows."]}}, "other_reactions": [{"equation": "Zr(NMe₂)₄ → Zr(NMe₂)₃* + NMe₂*", "doubts": ["Its way in between the inhibitors wasn't followed all the way from the gas, and may have a higher point.", "Some of these results are doubtful; see the notes after them."], "notes_on_the_results": {"doubts": ["At 250 °C its product mostly falls back.", "The search moved inhibitors by up to 2.9 Å across the face, and the energies include that. No barrier to those moves was calculated, so the layer may block more than this shows."]}}]}}, "run_times": {"about": "Measured hours of all the calculations that this pair draws on, most of which other records share. A card is a GPU.", "programs": ["dft", "dft", "PET-MAD-S 1.6.0", "dft-python", "simple-dftd3 1.7"], "r²SCAN+rVV10": {"core_hours": 1653.9}, "rev-vdW-DF2": {"core_hours": 228.72}, "optB88-vdW": {"core_hours": 279.38}, "HSE06-D3(BJ)": {"core_hours": 90.97, "card_hours": 0.11}, "ωB97M-V": {"core_hours": 190.01, "card_hours": 0.26}, "searches, and other runs": {"core_hours": 1009.1, "card_hours": 0.41}}}